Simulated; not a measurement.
{"formula": "Ba2RhPd3Sb4", "space_group": "P-4m2", "property": "orbital make-up of the electronic states", "method": {"name": "r²SCAN, with Löwdin's projections of the states", "program": "our DFT code", "known_error": "In our tests on 61 crystals, our DFT code and VASP agreed within 0.05 eV on a centre and 1 point on a share nine times in ten, but another choice of orbitals often changes a share by 10 to 60% of itself, and typically moves a centre by 0.1 eV, or by 0.3 for an early metal's d and 0.7 for a metal's p."}, "notes": ["Our DFT code projects the states on free atoms' orbitals, made orthogonal by Löwdin's method, and our own script averages over energy, so counts and shares are approximate.", "A shell's centre is the mean energy of the middle 80% of its filled states, over all its element's atoms, and its marks are the means around their 10% and 90% points. Its count includes its share of the bonds, so a formally empty shell has one too.", "Energies are from the Fermi level, and states are counted down to −12 eV, or −17 for Ba 5p, Sb 5s and Sb 5p. A shell may have gaps between its marks, so its centre is a mean and needn't be a level. Weight in a distant band can pull a mark far out, and the centre too.", "Densities of states are of both spins, and are converged to about 5%, except beside narrow peaks and in dips. Those at the Fermi level are averaged over about 0.1 eV, so beside a steep edge they take in its tail.", "The rest of the states lies in shells that aren't named, such as most elements' outer s, or in no orbital, as between the atoms. Most metals' empty p shells aren't projected on, so their neighbours' counts and shares take in part of that weight.", "The empty d shell of Ba is projected on for the shares, and not for the counts.", "The d shell of Ba is wide enough to take in part of the neighbours' states, so its weight at the Fermi level can be too high.", "These states are calculated without spin–orbit coupling, which would split Ba 5p and Sb 5p."], "values": {"filled_shells": {"Ba 5p": {"electrons_per_atom": 6.0, "centre_eV": -13.54, "lower_mark_eV": -13.7, "upper_mark_eV": -12.7}, "Rh 4d": {"electrons_per_atom": 8.6, "centre_eV": -2.13, "lower_mark_eV": -3.9, "upper_mark_eV": -0.6}, "Pd 4d": {"electrons_per_atom": 9.4, "centre_eV": -3.24, "lower_mark_eV": -4.6, "upper_mark_eV": -1.7}, "Sb 5s": {"electrons_per_atom": 1.7, "centre_eV": -9.62, "lower_mark_eV": -10.9, "upper_mark_eV": -4.3}, "Sb 5p": {"electrons_per_atom": 3.7, "centre_eV": -3.21, "lower_mark_eV": -5.5, "upper_mark_eV": -0.6}}, "states_at_the_fermi_level_per_eV_per_atom": 0.56, "mean_states_per_eV_per_atom_in_ranges_from_the_fermi_level": {"−1.5 to 0 eV": 0.6, "−0.3 to 0 eV": 0.58, "0 to 0.3 eV": 0.54, "0 to 1.5 eV": 0.41}, "shares_at_the_fermi_level_percent": {"Sb 5p": 37, "Rh 4d": 19, "Ba 5d": 17, "Pd 4d": 17, "Sb 5s": 4, "the rest": 6}, "states_at_the_fermi_level_per_eV_per_atom_of_its_element": {"Ba 5d": 0.48, "Rh 4d": 1.04, "Pd 4d": 0.31, "Sb 5s": 0.054, "Sb 5p": 0.51}}, "structure": {"cell": {"a": 4.755, "c": 10.759}, "sites": [["Ba", "2g", 0, 0.5, 0.2467], ["Rh", "1a", 0, 0, 0], ["Pd", "1b", 0.5, 0.5, 0], ["Pd", "2g", 0, 0.5, 0.6261], ["Sb", "1c", 0.5, 0.5, 0.5], ["Sb", "1d", 0, 0, 0.5], ["Sb", "2g", 0, 0.5, 0.8828]], "relaxed_in": "r²SCAN", "starting_structure": "a calculated one from the Alexandria database"}, "ground_state": {"method": "r²SCAN", "program": "our DFT code", "energy_above_hull_meV_per_atom": 23, "magnetic_order": "none"}, "notes_on_the_results": {"notes": ["Within 1.5 eV of the Fermi level the density of states, per eV and atom and averaged over about 0.1 eV, is highest (0.76) at the lower end of that range. Within 1.5 eV of the Fermi level it is lowest (0.26) at the upper end of that range."]}, "run_times": {"this_property": ["Our DFT code, r²SCAN single point with density of states, 2 runs (10 atoms, 256 k-points, 1,176-point k-mesh for the density of states): 45 to 50 s each on 16 vCPUs (AMD EPYC).", "Of these, the runs added for the analysis of the shells (methods run: r²SCAN) used 13 vCPU-minutes.", "Of these, the runs added for the analysis of the Fermi level (methods run: r²SCAN) used 12 vCPU-minutes.", "A calculation may also rest on runs that weren't added for it."]}}